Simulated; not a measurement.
{"material": "amorphous SiO₂/largely crystalline HfO₂ with an oxide layer of Li", "family": "dipole layers between amorphous silica and largely crystalline hafnia", "design": {"dopant": "Li", "codopant": null, "share": 50}, "added_cations_1e14_per_cm2": {"Li": 7.26}, "method": "Learned potentials made this structure. NEP89 quenched the two films, and PET-MAD relaxed them, and then, with every mass set to 25 u, melted the middle of the stack at 5000 K, held it at 3200 K for 4.5 ps, cooled it to 1400 K in 9 ps and then to 100 K, and relaxed it. r²SCAN at 500 eV (PAW, Γ point, dipole correction) then relaxed it for up to 12 steps, towards 0.12 eV/Å. Atoms tagged 0 stayed where the potentials put them, and those tagged 2 moved as one body. The undoped stacks' and crystalline oxides' values were calculated beforehand in the DFT code, with the same PAW files. A threshold shift is the vacuum step of a blank, which is the same stack with a layer of HfO₂, less this stack's.", "check_against_measurements": "This method missed its check: for six elements, differences between mean shifts were 0.32 V off, where 0.25 was allowed and predicting no change gives 0.44. That supports a large change's direction, and not its size. The other quantities are unchecked. No measured shift was compared for Li.", "limits": "There is no silicon channel, gate metal or fixed charge, and the layer was put at the interface by hand. The potentials have no explicit long-range electrostatics. PET-MAD's energies favour large dipoles more than r²SCAN's do, so it probably exaggerates differences between layers. The slab's free faces can set its gap. The melt's height is fixed by an assumed volume for each oxide, which the added thickness mostly repeats.", "note": "This is one small glass. Its step scatters from glass to glass by 0.6 to 1.2 V, depending on the layer, so only the mean of many is a prediction. A state's shares are as the DFT code divides it among the atoms, and another division would give other shares.", "zero_of_the_shifts": "The blank only adds HfO₂ to HfO₂, which should shift nothing, yet its vacuum step lies 0.26 ± 0.05 V from that of the stack with no layer, for an unknown cause. So the zero of these shifts is unsure by about that much, and those from the blank were mostly more negative than the measured ones.", "threshold_shift_of_all_cells_V": {"mean": -0.852, "standard_error": 0.079, "cells": 126, "mean_from_the_stack_with_no_layer": -0.586}, "r2SCAN": {"vacuum_step_hafnia_less_silica_eV": -0.816, "slab_gap_eV": 4.429, "highest_filled_state_shares": {"Si": 0.03, "O": 0.94, "Hf": 0.01, "Li": 0.02}, "lowest_empty_state_shares": {"Si": 0.0, "O": 0.42, "Hf": 0.57, "Li": 0.0}, "threshold_shift_V": -0.724, "largest_force_left_eV_per_angstrom": 0.094, "dopants": {"Li": {"effective_coordination_number": 3.37, "oxygen_bond_angstrom": 1.983, "share_of_its_oxygens_on_Si": 0.68, "share_of_its_oxygens_on_Hf": 0.75}}, "Si_O_Si_bridges": 40, "oxygens_on_one_Si": 16, "O_O_bonds": 0}, "structure_from_the_learned_potentials": {"cell_angstrom": [10.5, 10.5, 28.0], "elements": "Si O Si O O O O Si Si Si O Si Si O O O O O Si O O O Si Si O O Si O O Si Si O Si O O O O O Si O O Si O O O O O Si Si O O O O Si Si O O O O O O Si Si O O O O Si O Si O O O Hf Hf O Hf Hf O Hf Hf O O O O O O O O O Hf Hf Hf O O O O O O O Hf Hf Hf Hf O O O O Hf O O O Hf O O Hf O O O O O Hf O O O O O Hf O O O O Hf O Hf Hf Hf Hf O O O O O Hf Li Li Li Li O O Li Li Li O Li O", "tags": "111110010000110110011101010101100001001110000101001011000001110010111011222111211211211111222111121211121212111112122212112122121112111112111221111111111111", "positions_angstrom": [[6.514, 5.925, 9.97], [8.56, 1.515, 14.174], [4.531, 4.258, 13.442], [5.284, 3.1, 14.326], [7.099, 0.075, 9.855], [4.228, 0.771, 6.236], [3.615, 0.023, 8.591], [0.739, 5.438, 9.904], [8.544, 1.323, 6.352], [1.654, 8.799, 6.857], [7.317, 7.693, 6.334], [6.32, 3.353, 6.388], [6.384, 6.719, 12.813], [1.075, 5.04, 13.208], [10.498, 6.438, 8.778], [6.647, 4.292, 9.98], [10.153, 5.25, 11.022], [3.289, 8.769, 6.687], [4.272, 9.977, 7.206], [7.051, 6.71, 11.307], [0.774, 10.32, 12.528], [5.404, 8.034, 13.2], [1.027, 1.058, 6.068], [5.615, 3.143, 9.424], [3.034, 5.487, 8.253], [5.451, 1.877, 10.396], [7.544, 6.204, 6.976], [2.258, 5.817, 10.588], [8.376, 9.32, 8.217], [5.648, 2.977, 15.948], [10.08, 5.409, 12.655], [3.107, 3.1, 7.362], [0.102, 6.146, 7.198], [7.594, 2.522, 5.804], [7.888, 10.376, 5.936], [0.192, 0.824, 15.745], [9.104, 5.886, 6.669], [1.35, 9.315, 8.398], [0.414, 0.813, 11.277], [9.706, 0.245, 10.262], [3.627, 5.168, 14.473], [2.081, 4.222, 7.898], [1.308, 1.248, 7.673], [0.946, 4.78, 6.89], [2.177, 1.953, 5.29], [0.258, 2.297, 11.806], [8.712, 1.345, 7.997], [6.077, 0.515, 11.014], [7.343, 9.203, 6.937], [6.665, 4.953, 6.396], [5.27, 7.231, 16.295], [1.139, 9.95, 5.809], [4.828, 1.718, 16.525], [3.637, 5.429, 9.733], [8.544, 0.18, 9.121], [5.803, 9.532, 7.328], [6.145, 2.661, 7.867], [0.892, 7.412, 6.548], [7.179, 6.339, 8.555], [8.888, 4.531, 13.207], [1.2, 3.968, 9.263], [7.523, 0.389, 13.705], [2.012, 0.276, 8.785], [4.918, 3.121, 5.552], [3.353, 3.615, 12.584], [10.025, 1.533, 5.708], [1.754, 0.813, 10.27], [4.1, 8.995, 12.606], [4.157, 3.871, 9.75], [3.613, 2.255, 6.062], [4.916, 6.359, 9.982], [2.93, 8.037, 12.148], [2.125, 9.662, 20.862], [9.131, 7.991, 21.992], [0.392, 5.554, 20.384], [7.252, 2.968, 16.058], [9.097, 2.605, 19.577], [9.184, 2.293, 15.965], [9.14, 4.565, 20.889], [3.795, 5.722, 16.491], [5.606, 7.925, 18.269], [7.382, 6.746, 22.12], [7.33, 3.679, 19.28], [7.278, 1.24, 19.605], [5.629, 1.599, 21.566], [0.185, 8.918, 18.173], [7.417, 8.777, 18.735], [2.267, 9.859, 16.714], [2.207, 1.576, 17.983], [5.627, 9.666, 17.01], [3.872, 0.263, 21.399], [7.373, 0.263, 21.41], [5.628, 7.999, 21.985], [2.122, 6.894, 16.564], [3.899, 3.593, 19.379], [7.045, 0.901, 12.246], [0.57, 8.731, 14.685], [3.884, 9.185, 22.702], [8.104, 9.359, 13.796], [9.132, 1.595, 21.582], [1.608, 10.423, 14.454], [0.587, 0.367, 17.656], [3.887, 0.281, 17.6], [3.892, 5.558, 20.382], [0.337, 6.292, 18.47], [2.131, 1.599, 21.564], [0.054, 3.587, 15.249], [2.12, 7.092, 20.185], [0.278, 4.996, 16.877], [4.191, 1.034, 19.506], [9.161, 1.268, 17.745], [8.081, 8.469, 16.255], [2.135, 2.663, 19.776], [5.642, 4.572, 20.879], [9.278, 3.847, 17.458], [0.371, 0.261, 21.409], [5.622, 7.091, 20.18], [3.881, 6.744, 22.123], [7.325, 6.827, 14.127], [0.377, 9.181, 22.71], [3.572, 9.887, 13.875], [1.941, 3.674, 14.448], [7.371, 9.184, 22.71], [2.192, 4.307, 16.415], [2.141, 4.569, 20.881], [0.382, 6.74, 22.129], [3.786, 8.895, 18.6], [7.397, 5.555, 20.382], [0.461, 3.659, 19.283], [5.252, 4.324, 16.733], [9.604, 6.415, 16.077], [5.63, 9.664, 20.85], [6.356, 8.732, 15.272], [3.936, 6.269, 18.455], [9.354, 7.881, 14.609], [8.874, 7.614, 18.096], [5.659, 2.684, 19.915], [2.128, 7.994, 21.991], [2.428, 1.781, 14.476], [7.382, 6.22, 18.361], [0.338, 1.129, 19.605], [9.134, 7.088, 20.184], [9.125, 9.658, 20.864], [2.012, 7.91, 18.193], [4.413, 1.106, 14.368], [2.059, 2.949, 11.259], [7.371, 4.455, 17.521], [7.488, 0.058, 18.123], [9.962, 7.019, 12.899], [4.916, 9.978, 11.516], [7.927, 5.048, 14.623], [9.169, 2.752, 12.722], [0.997, 8.375, 12.471], [5.575, 5.294, 12.774], [2.522, 6.212, 12.554], [6.18, 0.165, 14.599]]}, "structure_after_r2SCAN": {"cell_angstrom": [10.5, 10.5, 28.0], "elements": "Si O Si O O O O Si Si Si O Si Si O O O O O Si O O O Si Si O O Si O O Si Si O Si O O O O O Si O O Si O O O O O Si Si O O O O Si Si O O O O O O Si Si O O O O Si O Si O O O Hf Hf O Hf Hf O Hf Hf O O O O O O O O O Hf Hf Hf O O O O O O O Hf Hf Hf Hf O O O O Hf O O O Hf O O Hf O O O O O Hf O O O O O Hf O O O O Hf O Hf Hf Hf Hf O O O O O Hf Li Li Li Li O O Li Li Li O Li O", "tags": "111110010000110110011101010101100001001110000101001011000001110010111011222111211211211111222111121211121212111112122212112122121112111112111221111111111111", "positions_angstrom": [[6.511, 5.941, 9.963], [8.573, 1.602, 14.068], [4.523, 4.345, 13.339], [5.242, 3.173, 14.23], [7.088, 0.077, 9.825], [4.228, 0.771, 6.236], [3.615, 0.023, 8.591], [0.739, 5.445, 9.902], [8.544, 1.323, 6.352], [1.654, 8.799, 6.857], [7.317, 7.693, 6.334], [6.32, 3.353, 6.388], [6.392, 6.785, 12.755], [1.072, 5.138, 13.186], [10.498, 6.438, 8.778], [6.642, 4.305, 9.983], [10.143, 5.242, 11.005], [3.289, 8.769, 6.687], [4.272, 9.977, 7.206], [7.074, 6.768, 11.259], [0.786, 10.378, 12.494], [5.399, 8.085, 13.122], [1.027, 1.058, 6.068], [5.61, 3.167, 9.407], [3.034, 5.487, 8.253], [5.417, 1.888, 10.342], [7.544, 6.204, 6.976], [2.251, 5.844, 10.574], [8.376, 9.32, 8.217], [5.652, 3.087, 15.841], [10.075, 5.476, 12.626], [3.107, 3.1, 7.362], [0.102, 6.146, 7.198], [7.594, 2.522, 5.804], [7.888, 10.376, 5.936], [0.178, 0.904, 15.64], [9.104, 5.886, 6.669], [1.35, 9.315, 8.398], [0.408, 0.86, 11.253], [9.699, 0.268, 10.256], [3.638, 5.284, 14.355], [2.081, 4.222, 7.898], [1.308, 1.248, 7.673], [0.946, 4.78, 6.89], [2.177, 1.953, 5.29], [0.25, 2.355, 11.75], [8.712, 1.345, 7.997], [6.061, 0.545, 10.96], [7.343, 9.203, 6.937], [6.665, 4.953, 6.396], [5.27, 7.362, 16.189], [1.139, 9.95, 5.809], [4.848, 1.838, 16.458], [3.631, 5.444, 9.733], [8.544, 0.18, 9.121], [5.803, 9.532, 7.328], [6.145, 2.661, 7.867], [0.892, 7.412, 6.548], [7.179, 6.339, 8.555], [8.885, 4.608, 13.206], [1.209, 3.973, 9.266], [7.526, 0.484, 13.612], [2.012, 0.276, 8.785], [4.918, 3.121, 5.552], [3.344, 3.71, 12.479], [10.025, 1.533, 5.708], [1.751, 0.841, 10.254], [4.093, 9.042, 12.55], [4.158, 3.893, 9.731], [3.613, 2.255, 6.062], [4.913, 6.372, 9.969], [2.914, 8.099, 12.086], [2.127, 9.765, 20.736], [9.133, 8.094, 21.866], [0.394, 5.657, 20.257], [7.256, 3.082, 15.918], [9.093, 2.706, 19.482], [9.189, 2.396, 15.847], [9.143, 4.667, 20.763], [3.809, 5.853, 16.37], [5.6, 8.049, 18.166], [7.384, 6.848, 21.994], [7.333, 3.779, 19.165], [7.282, 1.338, 19.484], [5.631, 1.701, 21.44], [0.173, 9.025, 18.051], [7.42, 8.887, 18.628], [2.258, 9.969, 16.591], [2.203, 1.667, 17.872], [5.638, 9.782, 16.918], [3.874, 0.366, 21.273], [7.375, 0.365, 21.284], [5.631, 8.102, 21.859], [2.156, 7.036, 16.424], [3.898, 3.701, 19.264], [7.032, 0.999, 12.164], [0.575, 8.794, 14.598], [3.886, 9.288, 22.576], [8.098, 9.454, 13.684], [9.134, 1.697, 21.456], [1.625, 10.481, 14.416], [0.568, 0.473, 17.551], [3.88, 0.387, 17.495], [3.894, 5.66, 20.256], [0.361, 6.398, 18.343], [2.133, 1.701, 21.438], [0.103, 3.647, 15.171], [2.122, 7.195, 20.059], [0.277, 5.09, 16.764], [4.191, 1.146, 19.386], [9.162, 1.397, 17.637], [8.084, 8.591, 16.152], [2.133, 2.769, 19.655], [5.644, 4.674, 20.753], [9.255, 3.977, 17.315], [0.373, 0.363, 21.283], [5.624, 7.194, 20.053], [3.883, 6.846, 21.996], [7.323, 6.909, 14.07], [0.379, 9.283, 22.584], [3.596, 9.929, 13.832], [1.967, 3.75, 14.381], [7.373, 9.286, 22.584], [2.218, 4.432, 16.324], [2.143, 4.671, 20.754], [0.384, 6.843, 22.003], [3.773, 9.015, 18.493], [7.399, 5.658, 20.256], [0.46, 3.77, 19.141], [5.267, 4.45, 16.605], [9.607, 6.516, 15.964], [5.633, 9.766, 20.724], [6.352, 8.846, 15.183], [3.934, 6.378, 18.333], [9.347, 7.976, 14.509], [8.866, 7.728, 17.974], [5.656, 2.789, 19.795], [2.13, 8.097, 21.864], [2.443, 1.85, 14.393], [7.387, 6.323, 18.24], [0.338, 1.245, 19.489], [9.136, 7.19, 20.058], [9.127, 9.761, 20.738], [2.006, 8.016, 18.063], [4.412, 1.198, 14.25], [2.073, 2.954, 11.184], [7.375, 4.559, 17.408], [7.458, 0.175, 17.979], [9.945, 7.091, 12.807], [4.907, 10.017, 11.466], [7.918, 5.155, 14.612], [9.139, 2.84, 12.622], [0.992, 8.442, 12.411], [5.601, 5.355, 12.694], [2.519, 6.294, 12.54], [6.19, 0.282, 14.518]]}, "run_times": ["melt and quench of 2 cells with the learned potential PET-MAD, 64 runs (156 atoms): 1,979 to 5,468 s each on 4 vCPUs (AMD EPYC, Intel Xeon).", "r²SCAN relaxation, 126 runs (156 atoms): 79 to 797 s each on 16 vCPUs (AMD EPYC, Intel Xeon).", "HSE06 single point, 4 runs (156 atoms): 360 to 636 s each on 16 vCPUs (AMD EPYC, Intel Xeon)."]}